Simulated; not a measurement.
{"formula": "ScFe4Sn6", "space_group": "I-42m", "property": "magnetic moments under pressure", "method": {"name": "r²SCAN, from cells of slightly less and more volume with the shape and atoms relaxed, at 0 K", "program": "dft", "known_error": "In our tests of r²SCAN on three strongly magnetic metals, the net moment's fall with pressure was within 12% of the measured one in two of them, but three times too small in YFe₂, and in 29 crystals whose d ln m/d ln V was 1 or more, another meta-GGA found no magnetic order in half, and typically differed by a factor of two in the rest."}, "notes": ["The values leave out spin–orbit coupling.", "The remaining notes are on the crystal's structure and ground state.", "r²SCAN puts the magnetic metals Cr, Fe and Co too low in energy beside many of their compounds, so one that has been made can seem unstable, most of all where that element is among its competing phases. r²SCAN puts grey tin, the reference for Sn, about 0.1 eV per atom too far below white tin, the metal (against the real difference in Mehl et al., arXiv:2010.07168). So a metal's formation energy can be about 0.1 eV too high for each Sn atom, as our fit to measured intermetallics also finds, with a wide scatter. That changes its energy above the hull only where elemental Sn is a competing phase.", "r²SCAN can give a metal moments that are too large, or that the real one lacks, and can choose the wrong order."], "structure": {"cell": {"a": 6.805, "c": 9.517}, "sites": [["Sc", "2a", 0, 0, 0], ["Fe", "8i", 0.1578, 0.1578, 0.4414], ["Sn", "4c", 0, 0.5, 0], ["Sn", "8i", 0.1763, 0.1763, 0.7248]], "relaxed_in": "r²SCAN", "starting_structure": "a calculated one from the Alexandria database"}, "values": {"log_moment_slope_with_log_volume": 0.97, "hydrostatic_bulk_modulus_GPa": 76.5}, "ground_state": {"method": "r²SCAN", "program": "dft", "energy_above_hull_meV_per_atom": 180, "magnetic_order": "ferromagnetic"}, "notes_on_the_results": {"notes": ["With 2% less and more volume (steps of 0.02 in ln V), and the shape and atoms relaxed, in the same magnetic order, the pressure changes by +1.58 and −1.48 GPa, which is a bulk modulus of 76.5 GPa. Each 1% of volume changes a by 0.34% and c by 0.32%.", "The integral of the spin density's size, which is 1.07 μB per atom, changes by −2.04% when squeezed and by +1.82% when stretched, so d ln m/d ln V is 0.97. The net moment changes by −0.196 and +0.156 μB per formula unit."]}, "run_times": {"this_property": ["r²SCAN relaxation in a fixed cell, 5 runs (11 atoms, 432 k-points, spin-polarised): from 42 s (2 steps) to 76 s (4 steps) on 16 vCPUs (Intel Xeon), summing to 5.1 min."]}}